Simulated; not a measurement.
{"material": "amorphous Al₀.₉B₀.₁O₀.₆N₀.₆ on GaN", "family": "amorphous insulators on GaN and silicon carbide", "design": {"channel": "GaN", "host": "Al", "guest": "B", "share": 0.1, "nitrogen": 0.5}, "what": "one periodic stack of amorphous Al₀.₉B₀.₁O₀.₆N₀.₆ and GaN(0001), with two interfaces", "formula": "Al58Ga120B6H18N162O42", "method": "Quenched from the melt with the learned potential PET-MAD, and partly relaxed in r²SCAN with the channel's inner planes held. The barriers use this stack's line-up, HSE06 edges for the channel, and dielectric-dependent PBE0 edges for the vibrating glass. The channel is two mirrored halves, whose backs are capped with hydrogen and face each other across a gap.", "check_against_measurements": {"summary": "Barriers for holes were compared with 18 photoemission values from three groups, mostly of simple oxides on GaN. A change of insulator within one group's values was 0.63 eV off, against 1.03 eV for predicting no change, but among the metal oxides alone it was hardly better than predicting no change. Barriers for electrons failed the same check (1.6 eV off, no better than no change), and oxynitrides, the interface's own dipole and the other properties are unchecked.", "properties": {"barrier for holes": {"bar": "missed, with an error in a change of 0.63 eV, where 0.5 was allowed and predicting no change gives 1.03", "least_change_taken_as_resolved": "0.65 eV"}}, "failed": {"barrier for electrons": "an error in a change of 1.63 eV, against a bar of 0.50 and 1.60 for predicting no change"}}, "known_limit": "Against 12 measured cases on GaN and SiC, ten of this method's conduction edges were within about 0.8 eV, as often high as low. MgO's was about 3 eV too low, and that of an oxide of Al and Ti 1.5 eV too high. So a change in the barrier for electrons between insulators was no better than predicting none.", "caveats": ["By our own rule, a cell is partly crystallised if its cations' strongest Bragg peak is over half a perfect crystal's. Glassy ones have 0.15 to 0.4 of it, and some lie between.", "The hybrid's gaps of these glasses can miss those of real films by about 2 eV either way. Silica's is 9.9 eV against a measured 8.9 (Afanas'ev and Stesmans, 2000), and MgO's barriers on GaN are 2.3 eV for holes and 0.1 for electrons, against a measured 1.2 and 2.8 (Supardan and colleagues, 2019)."], "against_photoemission": "This very pair wasn't compared. In the check's Al₂O₃ on GaN, the insulator's conduction edge over the channel's valence edge is 0.13 eV above the median of 3 series of measurements (whose values span 0.8 eV), and the barrier for holes is within 0.1 eV of the median of 2 series of measurements (whose values span 0.8 eV). Nitrogen moves the valence edge, and this design may miss by another amount.", "quench_ps": 13.8, "partly_crystallised": false, "strongest_bragg_peak_of_the_cations": 0.209, "barriers_ev": {"electrons": 1.962, "holes": -0.138}, "r2scan_gap_at_one_k_point_ev": 1.042, "largest_force_left_ev_angstrom": 0.101, "structure_from_learned_potential": {"lattice_angstrom": [[9.567, 5.524, 0.0], [-9.567, 5.524, 0.0], [0.0, 0.0, 46.394]], "sites_fractional": [["Ga", 0.0135, 0.5061, 0.6037], ["Ga", 0.1755, 0.8353, 0.6037], ["Ga", 0.0034, 0.9997, 0.6025], ["Ga", 0.1698, 0.3302, 0.602], ["Ga", 0.345, 0.6668, 0.6047], ["Ga", 0.3365, 0.169, 0.6066], ["Ga", 0.5014, 0.5011, 0.6074], ["Ga", 0.6711, 0.8401, 0.6033], ["Ga", 0.5003, 0.0025, 0.6042], ["Ga", 0.6689, 0.3382, 0.6094], ["Ga", 0.8405, 0.6688, 0.604], ["Ga", 0.8361, 0.1755, 0.6071], ["N", 0.1786, 0.6712, 0.5902], ["N", 0.337, 0.004, 0.5903], ["N", 0.1702, 0.1652, 0.5897], ["N", 0.3363, 0.4983, 0.5904], ["N", 0.504, 0.8378, 0.59], ["N", 0.5045, 0.3363, 0.5924], ["N", 0.6723, 0.6704, 0.5922], ["N", 0.8392, 0.0093, 0.5915], ["N", 0.6688, 0.1714, 0.5931], ["N", 0.8392, 0.5006, 0.5919], ["N", 0.0063, 0.8335, 0.5905], ["N", 0.0029, 0.3342, 0.5906], ["Ga", 0.1684, 0.6672, 0.5484], ["Ga", 0.3339, 0.0011, 0.5486], ["Ga", 0.1681, 0.1665, 0.5482], ["Ga", 0.3344, 0.5002, 0.5486], ["Ga", 0.4998, 0.8339, 0.5484], ["Ga", 0.5009, 0.3337, 0.5501], ["Ga", 0.6668, 0.6663, 0.5493], ["Ga", 0.8341, 0.0022, 0.5489], ["Ga", 0.6672, 0.1681, 0.5499], ["Ga", 0.8332, 0.499, 0.5494], ["Ga", 0.0009, 0.8329, 0.5483], ["Ga", 0.9998, 0.333, 0.5486], ["N", 0.0, 0.5, 0.535], ["N", 0.1667, 0.8333, 0.535], ["N", 0.0, 0.0, 0.535], ["N", 0.1667, 0.3333, 0.535], ["N", 0.3333, 0.6667, 0.535], ["N", 0.3333, 0.1667, 0.535], ["N", 0.5, 0.5, 0.535], ["N", 0.6667, 0.8333, 0.535], ["N", 0.5, 0.0, 0.535], ["N", 0.6667, 0.3333, 0.535], ["N", 0.8333, 0.6667, 0.535], ["N", 0.8333, 0.1667, 0.535], ["Ga", 0.0, 0.5, 0.4928], ["Ga", 0.1667, 0.8333, 0.4928], ["Ga", 0.0, 0.0, 0.4928], ["Ga", 0.1667, 0.3333, 0.4928], ["Ga", 0.3333, 0.6667, 0.4928], ["Ga", 0.3333, 0.1667, 0.4928], ["Ga", 0.5, 0.5, 0.4928], ["Ga", 0.6667, 0.8333, 0.4928], ["Ga", 0.5, 0.0, 0.4928], ["Ga", 0.6667, 0.3333, 0.4928], ["Ga", 0.8333, 0.6667, 0.4928], ["Ga", 0.8333, 0.1667, 0.4928], ["N", 0.1667, 0.6667, 0.479], ["N", 0.3333, 1.0, 0.479], ["N", 0.1667, 0.1667, 0.479], ["N", 0.3333, 0.5, 0.479], ["N", 0.5, 0.8333, 0.479], ["N", 0.5, 0.3333, 0.479], ["N", 0.6667, 0.6667, 0.479], ["N", 0.8333, 1.0, 0.479], ["N", 0.6667, 0.1667, 0.479], ["N", 0.8333, 0.5, 0.479], ["N", 0.0, 0.8333, 0.479], ["N", 1.0, 0.3333, 0.479], ["Ga", 0.1667, 0.6667, 0.4368], ["Ga", 0.3333, 1.0, 0.4368], ["Ga", 0.1667, 0.1667, 0.4368], ["Ga", 0.3333, 0.5, 0.4368], ["Ga", 0.5, 0.8333, 0.4368], ["Ga", 0.5, 0.3333, 0.4368], ["Ga", 0.6667, 0.6667, 0.4368], ["Ga", 0.8333, 1.0, 0.4368], ["Ga", 0.6667, 0.1667, 0.4368], ["Ga", 0.8333, 0.5, 0.4368], ["Ga", 0.0, 0.8333, 0.4368], ["Ga", 1.0, 0.3333, 0.4368], ["N", 0.0, 0.5, 0.423], ["N", 0.1667, 0.8333, 0.423], ["N", 0.0, 0.0, 0.423], ["N", 0.1667, 0.3333, 0.423], ["N", 0.3333, 0.6667, 0.423], ["N", 0.3333, 0.1667, 0.423], ["N", 0.5, 0.5, 0.423], ["N", 0.6667, 0.8333, 0.423], ["N", 0.5, 0.0, 0.423], ["N", 0.6667, 0.3333, 0.423], ["N", 0.8333, 0.6667, 0.423], ["N", 0.8333, 0.1667, 0.423], ["Ga", 0.0, 0.5, 0.3808], ["Ga", 0.1667, 0.8333, 0.3808], ["Ga", 0.0, 0.0, 0.3808], ["Ga", 0.1667, 0.3333, 0.3808], ["Ga", 0.3333, 0.6667, 0.3808], ["Ga", 0.3333, 0.1667, 0.3808], ["Ga", 0.5, 0.5, 0.3808], ["Ga", 0.6667, 0.8333, 0.3808], ["Ga", 0.5, 0.0, 0.3808], ["Ga", 0.6667, 0.3333, 0.3808], ["Ga", 0.8333, 0.6667, 0.3808], ["Ga", 0.8333, 0.1667, 0.3808], ["N", 0.1667, 0.6667, 0.367], ["N", 0.3333, 1.0, 0.367], ["N", 0.1667, 0.1667, 0.367], ["N", 0.3333, 0.5, 0.367], ["N", 0.5, 0.8333, 0.367], ["N", 0.5, 0.3333, 0.367], ["N", 0.6667, 0.6667, 0.367], ["N", 0.8333, 1.0, 0.367], ["N", 0.6667, 0.1667, 0.367], ["N", 0.8333, 0.5, 0.367], ["N", 0.0, 0.8333, 0.367], ["N", 1.0, 0.3333, 0.367], ["H", 0.3333, 1.0, 0.3451], ["H", 0.1667, 0.1667, 0.3451], ["H", 0.3333, 0.5, 0.3451], ["H", 0.5, 0.8333, 0.3451], ["H", 0.6667, 0.6667, 0.3451], ["H", 0.6667, 0.1667, 0.3451], ["H", 0.8333, 0.5, 0.3451], ["H", 0.0, 0.8333, 0.3451], ["H", 1.0, 0.3333, 0.3451], ["Ga", 0.0086, 0.5047, 0.0006], ["Ga", 0.1689, 0.83, 0.0023], ["Ga", 0.0048, 0.0002, 0.0046], ["Ga", 0.1681, 0.3333, 0.9992], ["Ga", 0.3429, 0.6668, 0.0012], ["Ga", 0.3296, 0.1617, 0.0019], ["Ga", 0.5041, 0.4984, 1.0], ["Ga", 0.6756, 0.8374, 0.0008], ["Ga", 0.4994, 0.9987, 0.0002], ["Ga", 0.666, 0.3298, 0.9983], ["Ga", 0.8361, 0.6593, 0.9965], ["Ga", 0.8346, 0.1683, 0.9999], ["N", 0.1758, 0.668, 0.0153], ["N", 0.3352, 0.9975, 0.0148], ["N", 0.1699, 0.1707, 0.0157], ["N", 0.337, 0.4977, 0.014], ["N", 0.508, 0.8367, 0.0136], ["N", 0.5023, 0.3307, 0.0135], ["N", 0.6722, 0.668, 0.0124], ["N", 0.8357, 0.0023, 0.0149], ["N", 0.6655, 0.1649, 0.0129], ["N", 0.834, 0.494, 0.013], ["N", 0.9994, 0.8268, 0.0135], ["N", 0.0025, 0.3338, 0.0139], ["Ga", 0.1676, 0.6663, 0.0567], ["Ga", 0.3339, 0.9998, 0.0567], ["Ga", 0.1678, 0.1685, 0.057], ["Ga", 0.3334, 0.499, 0.056], ["Ga", 0.501, 0.834, 0.0562], ["Ga", 0.501, 0.3333, 0.0559], ["Ga", 0.6679, 0.6668, 0.0554], ["Ga", 0.8329, 0.0006, 0.0567], ["Ga", 0.6667, 0.1671, 0.0557], ["Ga", 0.8331, 0.499, 0.0554], ["Ga", 0.9991, 0.831, 0.0561], ["Ga", 0.0007, 0.3335, 0.0558], ["N", 0.0, 0.5, 0.0698], ["N", 0.1667, 0.8333, 0.0698], ["N", 0.0, 0.0, 0.0698], ["N", 0.1667, 0.3333, 0.0698], ["N", 0.3333, 0.6667, 0.0698], ["N", 0.3333, 0.1667, 0.0698], ["N", 0.5, 0.5, 0.0698], ["N", 0.6667, 0.8333, 0.0698], ["N", 0.5, 0.0, 0.0698], ["N", 0.6667, 0.3333, 0.0698], ["N", 0.8333, 0.6667, 0.0698], ["N", 0.8333, 0.1667, 0.0698], ["Ga", 0.0, 0.5, 0.112], ["Ga", 0.1667, 0.8333, 0.112], ["Ga", 0.0, 0.0, 0.112], ["Ga", 0.1667, 0.3333, 0.112], ["Ga", 0.3333, 0.6667, 0.112], ["Ga", 0.3333, 0.1667, 0.112], ["Ga", 0.5, 0.5, 0.112], ["Ga", 0.6667, 0.8333, 0.112], ["Ga", 0.5, 0.0, 0.112], ["Ga", 0.6667, 0.3333, 0.112], ["Ga", 0.8333, 0.6667, 0.112], ["Ga", 0.8333, 0.1667, 0.112], ["N", 0.1667, 0.6667, 0.1258], ["N", 0.3333, 1.0, 0.1258], ["N", 0.1667, 0.1667, 0.1258], ["N", 0.3333, 0.5, 0.1258], ["N", 0.5, 0.8333, 0.1258], ["N", 0.5, 0.3333, 0.1258], ["N", 0.6667, 0.6667, 0.1258], ["N", 0.8333, 1.0, 0.1258], ["N", 0.6667, 0.1667, 0.1258], ["N", 0.8333, 0.5, 0.1258], ["N", 0.0, 0.8333, 0.1258], ["N", 1.0, 0.3333, 0.1258], ["Ga", 0.1667, 0.6667, 0.1679], ["Ga", 0.3333, 1.0, 0.1679], ["Ga", 0.1667, 0.1667, 0.1679], ["Ga", 0.3333, 0.5, 0.1679], ["Ga", 0.5, 0.8333, 0.1679], ["Ga", 0.5, 0.3333, 0.1679], ["Ga", 0.6667, 0.6667, 0.1679], ["Ga", 0.8333, 1.0, 0.1679], ["Ga", 0.6667, 0.1667, 0.1679], ["Ga", 0.8333, 0.5, 0.1679], ["Ga", 0.0, 0.8333, 0.1679], ["Ga", 1.0, 0.3333, 0.1679], ["N", 0.0, 0.5, 0.1817], ["N", 0.1667, 0.8333, 0.1817], ["N", 0.0, 0.0, 0.1817], ["N", 0.1667, 0.3333, 0.1817], ["N", 0.3333, 0.6667, 0.1817], ["N", 0.3333, 0.1667, 0.1817], ["N", 0.5, 0.5, 0.1817], ["N", 0.6667, 0.8333, 0.1817], ["N", 0.5, 0.0, 0.1817], ["N", 0.6667, 0.3333, 0.1817], ["N", 0.8333, 0.6667, 0.1817], ["N", 0.8333, 0.1667, 0.1817], ["Ga", 0.0, 0.5, 0.2239], ["Ga", 0.1667, 0.8333, 0.2239], ["Ga", 0.0, 0.0, 0.2239], ["Ga", 0.1667, 0.3333, 0.2239], ["Ga", 0.3333, 0.6667, 0.2239], ["Ga", 0.3333, 0.1667, 0.2239], ["Ga", 0.5, 0.5, 0.2239], ["Ga", 0.6667, 0.8333, 0.2239], ["Ga", 0.5, 0.0, 0.2239], ["Ga", 0.6667, 0.3333, 0.2239], ["Ga", 0.8333, 0.6667, 0.2239], ["Ga", 0.8333, 0.1667, 0.2239], ["N", 0.1667, 0.6667, 0.2377], ["N", 0.3333, 1.0, 0.2377], ["N", 0.1667, 0.1667, 0.2377], ["N", 0.3333, 0.5, 0.2377], ["N", 0.5, 0.8333, 0.2377], ["N", 0.5, 0.3333, 0.2377], ["N", 0.6667, 0.6667, 0.2377], ["N", 0.8333, 1.0, 0.2377], ["N", 0.6667, 0.1667, 0.2377], ["N", 0.8333, 0.5, 0.2377], ["N", 0.0, 0.8333, 0.2377], ["N", 1.0, 0.3333, 0.2377], ["H", 0.3333, 1.0, 0.2597], ["H", 0.1667, 0.1667, 0.2597], ["H", 0.3333, 0.5, 0.2597], ["H", 0.5, 0.8333, 0.2597], ["H", 0.6667, 0.6667, 0.2597], ["H", 0.6667, 0.1667, 0.2597], ["H", 0.8333, 0.5, 0.2597], ["H", 0.0, 0.8333, 0.2597], ["H", 1.0, 0.3333, 0.2597], ["Al", 0.5025, 0.8548, 0.66], ["O", 0.1012, 0.3007, 0.7513], ["N", 0.3726, 0.8305, 0.7508], ["Al", 0.8127, 0.6628, 0.8808], ["O", 0.3084, 0.2882, 0.7294], ["O", 0.862, 0.6942, 0.7301], ["N", 0.3407, 0.0329, 0.7029], ["Al", 0.7159, 0.7139, 0.7173], ["O", 0.2045, 0.8276, 0.6443], ["N", 0.7818, 0.3214, 0.8589], ["Al", 0.4423, 0.7065, 0.8164], ["O", 0.7933, 0.6564, 0.7824], ["O", 0.1956, 0.8254, 0.962], ["O", 0.6794, 0.0211, 0.7513], ["Al", 0.8741, 0.6849, 0.8163], ["Al", 0.0323, 0.352, 0.6576], ["Al", 0.7514, 0.2672, 0.6762], ["N", 0.9443, 0.8493, 0.8812], ["Al", 0.0994, 0.024, 0.7934], ["Al", 0.7717, 0.0327, 0.7845], ["Al", 0.5423, 0.8471, 0.7588], ["O", 0.0864, 0.5184, 0.8632], ["N", 0.1696, 0.3394, 0.9563], ["B", 0.4175, 0.5725, 0.6609], ["Al", 0.1585, 0.1659, 0.9439], ["Al", 0.4137, 0.1931, 0.8128], ["N", 0.4876, 0.5069, 0.6475], ["Al", 0.0655, 0.519, 0.7071], ["Al", 0.3395, 0.8645, 0.7141], ["Al", 0.3644, 0.9728, 0.8461], ["N", 0.0786, 0.9647, 0.7537], ["Al", 0.206, 0.675, 0.6589], ["O", 0.2484, 0.9745, 0.9103], ["O", 0.0048, 0.1021, 0.9192], ["N", 0.8837, 0.3693, 0.9191], ["N", 0.2229, 0.6856, 0.6986], ["N", 0.375, 0.2859, 0.9119], ["O", 0.692, 0.8773, 0.9576], ["Al", 0.7528, 0.4206, 0.8306], ["Al", 0.3975, 0.6737, 0.7162], ["O", 0.6211, 0.1192, 0.9047], ["O", 0.8856, 0.6785, 0.6448], ["Al", 0.9672, 0.0288, 0.8834], ["O", 0.8126, 0.1163, 0.6971], ["N", 0.6919, 0.3743, 0.6505], ["O", 0.48, 0.5749, 0.8017], ["N", 0.394, 0.4119, 0.8528], ["Al", 0.1976, 0.6659, 0.844], ["N", 0.5885, 0.3637, 0.808], ["B", 0.4471, 0.3447, 0.7278], ["Al", 0.4621, 0.2981, 0.9457], ["O", 0.8611, 0.9437, 0.735], ["N", 0.3084, 0.1443, 0.6465], ["Al", 0.5752, 0.0212, 0.8131], ["B", 0.7305, 0.8518, 0.6629], ["N", 0.4964, 0.4802, 0.9584], ["Al", 0.8784, 0.5216, 0.6575], ["O", 0.4869, 0.2994, 0.7013], ["O", 0.9107, 0.5334, 0.8112], ["B", 0.9633, 0.9976, 0.7552], ["N", 0.5669, 0.71, 0.7394], ["O", 0.0498, 0.2536, 0.8306], ["N", 0.7369, 0.5825, 0.8446], ["Al", 0.5205, 0.8444, 0.9454], ["N", 0.8039, 0.8397, 0.6844], ["N", 0.6088, 0.171, 0.7017], ["N", 0.9528, 0.0641, 0.7814], ["N", 0.8202, 0.6188, 0.9568], ["O", 0.3698, 0.5432, 0.908], ["Al", 0.1597, 0.0108, 0.7138], ["N", 0.2441, 0.195, 0.8054], ["Al", 0.8678, 0.1964, 0.8426], ["Al", 0.7953, 0.5149, 0.7197], ["Al", 0.1195, 0.7898, 0.8947], ["O", 0.4761, 0.9757, 0.9576], ["O", 0.0848, 0.7158, 0.7729], ["Al", 0.9875, 0.5201, 0.7767], ["O", 0.5457, 0.0004, 0.8545], ["O", 0.6406, 0.5753, 0.9022], ["O", 0.8535, 0.2351, 0.6475], ["Al", 0.3685, 0.6899, 0.8928], ["Al", 0.0757, 0.2587, 0.7909], ["N", 0.3091, 0.14, 0.9613], ["Al", 0.2159, 0.2591, 0.8411], ["Al", 0.0724, 0.9148, 0.8509], ["N", 0.8386, 0.1764, 0.9586], ["N", 0.6627, 0.8761, 0.643], ["O", 0.0678, 0.5002, 0.7441], ["O", 0.5315, 0.8387, 0.9067], ["Al", 0.911, 0.5432, 0.9356], ["O", 0.0083, 0.0279, 0.966], ["O", 0.4024, 0.5589, 0.6902], ["N", 0.7607, 0.1511, 0.8101], ["O", 0.2381, 0.7188, 0.9109], ["Al", 0.3436, 0.499, 0.9456], ["Al", 0.4451, 0.4483, 0.89], ["Al", 0.7246, 0.2243, 0.9343], ["O", 0.3782, 0.6977, 0.855], ["N", 0.944, 0.6198, 0.8988], ["Al", 0.5435, 0.4904, 0.8281], ["Al", 0.6486, 0.9872, 0.8841], ["Al", 0.6486, 0.0387, 0.7139], ["O", 0.0061, 0.9842, 0.6429], ["N", 0.58, 0.8664, 0.7988], ["Al", 0.9627, 0.7669, 0.7614], ["N", 0.3679, 0.6691, 0.6464], ["B", 0.1509, 0.4493, 0.7577], ["Al", 0.4679, 0.5496, 0.7616], ["Al", 0.9304, 0.4538, 0.8827], ["O", 0.8153, 0.4561, 0.756], ["O", 0.1014, 0.4379, 0.788], ["N", 0.1946, 0.8289, 0.8576], ["N", 0.4315, 0.1558, 0.8583], ["Al", 0.6041, 0.1893, 0.8703], ["Al", 0.5723, 0.4299, 0.67], ["Al", 0.9564, 0.8336, 0.6654], ["N", 0.5393, 0.436, 0.7491], ["N", 0.147, 0.1035, 0.8658], ["N", 0.826, 0.063, 0.8724], ["O", 0.6814, 0.5531, 0.6968], ["Al", 0.3159, 0.9877, 0.9457], ["N", 0.8842, 0.4583, 0.6943], ["N", 0.0144, 0.8646, 0.8145], ["O", 0.1339, 0.2863, 0.6421], ["N", 0.368, 0.6742, 0.9595], ["O", 0.0976, 0.3823, 0.6939], ["N", 0.395, 0.0069, 0.8064], ["N", 0.5042, 0.8681, 0.6993], ["O", 0.4749, 0.9893, 0.6453], ["Al", 0.2757, 0.8236, 0.7824], ["N", 0.0921, 0.1236, 0.6963], ["Al", 0.304, 0.1383, 0.8865], ["Al", 0.1627, 0.2915, 0.7161], ["Al", 0.8702, 0.0323, 0.9474], ["Al", 0.208, 0.6794, 0.9484], ["Al", 0.6642, 0.5873, 0.9397], ["Al", 0.901, 0.0263, 0.7009], ["Al", 0.0015, 0.3496, 0.9456], ["Al", 0.3239, 0.0003, 0.6601], ["O", 0.6222, 0.2877, 0.9557], ["B", 0.4794, 0.1625, 0.7025], ["O", 0.278, 0.7047, 0.8089], ["N", 0.0441, 0.5283, 0.9603], ["O", 0.3011, 0.5311, 0.7498], ["N", 0.0427, 0.5194, 0.645], ["Al", 0.1513, 0.1452, 0.6575], ["O", 0.0751, 0.864, 0.6916], ["Al", 0.6783, 0.4655, 0.7741]]}, "structure_after_r2scan": {"lattice_angstrom": [[9.567, 5.524, 0.0], [-9.567, 5.524, 0.0], [0.0, 0.0, 46.394]], "sites_fractional": [["Ga", 0.0076, 0.5053, 0.6039], ["Ga", 0.1714, 0.8347, 0.6038], ["Ga", 0.9986, 0.9991, 0.6029], ["Ga", 0.1646, 0.3298, 0.6026], ["Ga", 0.3395, 0.6668, 0.604], ["Ga", 0.3297, 0.1679, 0.6067], ["Ga", 0.497, 0.5001, 0.6065], ["Ga", 0.666, 0.8397, 0.6029], ["Ga", 0.4961, 0.0034, 0.6037], ["Ga", 0.6636, 0.3377, 0.6096], ["Ga", 0.8361, 0.6681, 0.6037], ["Ga", 0.8309, 0.1748, 0.6074], ["N", 0.173, 0.6703, 0.59], ["N", 0.3322, 0.0036, 0.5902], ["N", 0.1645, 0.1651, 0.5898], ["N", 0.3311, 0.4975, 0.5902], ["N", 0.4995, 0.838, 0.5896], ["N", 0.4995, 0.3346, 0.5922], ["N", 0.6687, 0.6707, 0.5918], ["N", 0.8351, 0.0089, 0.5915], ["N", 0.6652, 0.1716, 0.5929], ["N", 0.8343, 0.5, 0.5917], ["N", 0.0028, 0.8337, 0.5906], ["N", 0.9984, 0.3339, 0.5908], ["Ga", 0.1677, 0.6672, 0.5485], ["Ga", 0.3332, 0.001, 0.5487], ["Ga", 0.1674, 0.1666, 0.5484], ["Ga", 0.3334, 0.4997, 0.5486], ["Ga", 0.4993, 0.834, 0.5482], ["Ga", 0.5003, 0.3332, 0.5501], ["Ga", 0.6665, 0.6665, 0.5492], ["Ga", 0.8338, 0.0024, 0.5491], ["Ga", 0.6669, 0.1683, 0.55], ["Ga", 0.8326, 0.4989, 0.5495], ["Ga", 0.0007, 0.8331, 0.5485], ["Ga", 0.9994, 0.3329, 0.5489], ["N", 0.0, 0.5, 0.535], ["N", 0.1667, 0.8333, 0.535], ["N", 0.0, 0.0, 0.535], ["N", 0.1667, 0.3333, 0.535], ["N", 0.3333, 0.6667, 0.535], ["N", 0.3333, 0.1667, 0.535], ["N", 0.5, 0.5, 0.535], ["N", 0.6667, 0.8333, 0.535], ["N", 0.5, 0.0, 0.535], ["N", 0.6667, 0.3333, 0.535], ["N", 0.8333, 0.6667, 0.535], ["N", 0.8333, 0.1667, 0.535], ["Ga", 0.0, 0.5, 0.4928], ["Ga", 0.1667, 0.8333, 0.4928], ["Ga", 0.0, 0.0, 0.4928], ["Ga", 0.1667, 0.3333, 0.4928], ["Ga", 0.3333, 0.6667, 0.4928], ["Ga", 0.3333, 0.1667, 0.4928], ["Ga", 0.5, 0.5, 0.4928], ["Ga", 0.6667, 0.8333, 0.4928], ["Ga", 0.5, 0.0, 0.4928], ["Ga", 0.6667, 0.3333, 0.4928], ["Ga", 0.8333, 0.6667, 0.4928], ["Ga", 0.8333, 0.1667, 0.4928], ["N", 0.1667, 0.6667, 0.479], ["N", 0.3333, 1.0, 0.479], ["N", 0.1667, 0.1667, 0.479], ["N", 0.3333, 0.5, 0.479], ["N", 0.5, 0.8333, 0.479], ["N", 0.5, 0.3333, 0.479], ["N", 0.6667, 0.6667, 0.479], ["N", 0.8333, 1.0, 0.479], ["N", 0.6667, 0.1667, 0.479], ["N", 0.8333, 0.5, 0.479], ["N", 0.0, 0.8333, 0.479], ["N", 1.0, 0.3333, 0.479], ["Ga", 0.1667, 0.6667, 0.4368], ["Ga", 0.3333, 1.0, 0.4368], ["Ga", 0.1667, 0.1667, 0.4368], ["Ga", 0.3333, 0.5, 0.4368], ["Ga", 0.5, 0.8333, 0.4368], ["Ga", 0.5, 0.3333, 0.4368], ["Ga", 0.6667, 0.6667, 0.4368], ["Ga", 0.8333, 1.0, 0.4368], ["Ga", 0.6667, 0.1667, 0.4368], ["Ga", 0.8333, 0.5, 0.4368], ["Ga", 0.0, 0.8333, 0.4368], ["Ga", 1.0, 0.3333, 0.4368], ["N", 0.0, 0.5, 0.423], ["N", 0.1667, 0.8333, 0.423], ["N", 0.0, 0.0, 0.423], ["N", 0.1667, 0.3333, 0.423], ["N", 0.3333, 0.6667, 0.423], ["N", 0.3333, 0.1667, 0.423], ["N", 0.5, 0.5, 0.423], ["N", 0.6667, 0.8333, 0.423], ["N", 0.5, 0.0, 0.423], ["N", 0.6667, 0.3333, 0.423], ["N", 0.8333, 0.6667, 0.423], ["N", 0.8333, 0.1667, 0.423], ["Ga", 0.0, 0.5, 0.3808], ["Ga", 0.1667, 0.8333, 0.3808], ["Ga", 0.0, 0.0, 0.3808], ["Ga", 0.1667, 0.3333, 0.3808], ["Ga", 0.3333, 0.6667, 0.3808], ["Ga", 0.3333, 0.1667, 0.3808], ["Ga", 0.5, 0.5, 0.3808], ["Ga", 0.6667, 0.8333, 0.3808], ["Ga", 0.5, 0.0, 0.3808], ["Ga", 0.6667, 0.3333, 0.3808], ["Ga", 0.8333, 0.6667, 0.3808], ["Ga", 0.8333, 0.1667, 0.3808], ["N", 0.1667, 0.6667, 0.367], ["N", 0.3333, 1.0, 0.367], ["N", 0.1667, 0.1667, 0.367], ["N", 0.3333, 0.5, 0.367], ["N", 0.5, 0.8333, 0.367], ["N", 0.5, 0.3333, 0.367], ["N", 0.6667, 0.6667, 0.367], ["N", 0.8333, 1.0, 0.367], ["N", 0.6667, 0.1667, 0.367], ["N", 0.8333, 0.5, 0.367], ["N", 0.0, 0.8333, 0.367], ["N", 1.0, 0.3333, 0.367], ["H", 0.3333, 1.0, 0.3451], ["H", 0.1667, 0.1667, 0.3451], ["H", 0.3333, 0.5, 0.3451], ["H", 0.5, 0.8333, 0.3451], ["H", 0.6667, 0.6667, 0.3451], ["H", 0.6667, 0.1667, 0.3451], ["H", 0.8333, 0.5, 0.3451], ["H", 0.0, 0.8333, 0.3451], ["H", 1.0, 0.3333, 0.3451], ["Ga", 0.0045, 0.503, 0.0002], ["Ga", 0.1653, 0.8283, 0.0022], ["Ga", 0.0021, 0.999, 0.0038], ["Ga", 0.1632, 0.3305, 0.9986], ["Ga", 0.3386, 0.6651, 0.0008], ["Ga", 0.3256, 0.1592, 0.0016], ["Ga", 0.4991, 0.496, 0.9997], ["Ga", 0.6722, 0.8365, 0.0003], ["Ga", 0.4949, 0.9969, 0.9996], ["Ga", 0.6615, 0.3282, 0.9978], ["Ga", 0.8316, 0.6571, 0.996], ["Ga", 0.8307, 0.1664, 0.9997], ["N", 0.1719, 0.6661, 0.0152], ["N", 0.332, 0.9956, 0.0149], ["N", 0.1665, 0.169, 0.0156], ["N", 0.3327, 0.4958, 0.0139], ["N", 0.5046, 0.8355, 0.0134], ["N", 0.4989, 0.3291, 0.0135], ["N", 0.668, 0.6666, 0.0122], ["N", 0.8328, 0.0007, 0.0147], ["N", 0.6614, 0.1634, 0.0127], ["N", 0.8304, 0.4923, 0.0129], ["N", 0.9961, 0.8256, 0.0133], ["N", 0.9989, 0.3322, 0.0138], ["Ga", 0.1673, 0.6661, 0.0566], ["Ga", 0.3336, 0.9996, 0.0566], ["Ga", 0.1673, 0.1684, 0.0568], ["Ga", 0.3328, 0.4987, 0.0558], ["Ga", 0.5008, 0.834, 0.0559], ["Ga", 0.5006, 0.3331, 0.0557], ["Ga", 0.6675, 0.6668, 0.0551], ["Ga", 0.8327, 0.0004, 0.0565], ["Ga", 0.666, 0.1669, 0.0554], ["Ga", 0.8326, 0.4988, 0.0552], ["Ga", 0.9986, 0.831, 0.0558], ["Ga", 0.0004, 0.3334, 0.0556], ["N", 0.0, 0.5, 0.0698], ["N", 0.1667, 0.8333, 0.0698], ["N", 0.0, 0.0, 0.0698], ["N", 0.1667, 0.3333, 0.0698], ["N", 0.3333, 0.6667, 0.0698], ["N", 0.3333, 0.1667, 0.0698], ["N", 0.5, 0.5, 0.0698], ["N", 0.6667, 0.8333, 0.0698], ["N", 0.5, 0.0, 0.0698], ["N", 0.6667, 0.3333, 0.0698], ["N", 0.8333, 0.6667, 0.0698], ["N", 0.8333, 0.1667, 0.0698], ["Ga", 0.0, 0.5, 0.112], ["Ga", 0.1667, 0.8333, 0.112], ["Ga", 0.0, 0.0, 0.112], ["Ga", 0.1667, 0.3333, 0.112], ["Ga", 0.3333, 0.6667, 0.112], ["Ga", 0.3333, 0.1667, 0.112], ["Ga", 0.5, 0.5, 0.112], ["Ga", 0.6667, 0.8333, 0.112], ["Ga", 0.5, 0.0, 0.112], ["Ga", 0.6667, 0.3333, 0.112], ["Ga", 0.8333, 0.6667, 0.112], ["Ga", 0.8333, 0.1667, 0.112], ["N", 0.1667, 0.6667, 0.1258], ["N", 0.3333, 1.0, 0.1258], ["N", 0.1667, 0.1667, 0.1258], ["N", 0.3333, 0.5, 0.1258], ["N", 0.5, 0.8333, 0.1258], ["N", 0.5, 0.3333, 0.1258], ["N", 0.6667, 0.6667, 0.1258], ["N", 0.8333, 1.0, 0.1258], ["N", 0.6667, 0.1667, 0.1258], ["N", 0.8333, 0.5, 0.1258], ["N", 0.0, 0.8333, 0.1258], ["N", 1.0, 0.3333, 0.1258], ["Ga", 0.1667, 0.6667, 0.1679], ["Ga", 0.3333, 1.0, 0.1679], ["Ga", 0.1667, 0.1667, 0.1679], ["Ga", 0.3333, 0.5, 0.1679], ["Ga", 0.5, 0.8333, 0.1679], ["Ga", 0.5, 0.3333, 0.1679], ["Ga", 0.6667, 0.6667, 0.1679], ["Ga", 0.8333, 1.0, 0.1679], ["Ga", 0.6667, 0.1667, 0.1679], ["Ga", 0.8333, 0.5, 0.1679], ["Ga", 0.0, 0.8333, 0.1679], ["Ga", 1.0, 0.3333, 0.1679], ["N", 0.0, 0.5, 0.1817], ["N", 0.1667, 0.8333, 0.1817], ["N", 0.0, 0.0, 0.1817], ["N", 0.1667, 0.3333, 0.1817], ["N", 0.3333, 0.6667, 0.1817], ["N", 0.3333, 0.1667, 0.1817], ["N", 0.5, 0.5, 0.1817], ["N", 0.6667, 0.8333, 0.1817], ["N", 0.5, 0.0, 0.1817], ["N", 0.6667, 0.3333, 0.1817], ["N", 0.8333, 0.6667, 0.1817], ["N", 0.8333, 0.1667, 0.1817], ["Ga", 0.0, 0.5, 0.2239], ["Ga", 0.1667, 0.8333, 0.2239], ["Ga", 0.0, 0.0, 0.2239], ["Ga", 0.1667, 0.3333, 0.2239], ["Ga", 0.3333, 0.6667, 0.2239], ["Ga", 0.3333, 0.1667, 0.2239], ["Ga", 0.5, 0.5, 0.2239], ["Ga", 0.6667, 0.8333, 0.2239], ["Ga", 0.5, 0.0, 0.2239], ["Ga", 0.6667, 0.3333, 0.2239], ["Ga", 0.8333, 0.6667, 0.2239], ["Ga", 0.8333, 0.1667, 0.2239], ["N", 0.1667, 0.6667, 0.2377], ["N", 0.3333, 1.0, 0.2377], ["N", 0.1667, 0.1667, 0.2377], ["N", 0.3333, 0.5, 0.2377], ["N", 0.5, 0.8333, 0.2377], ["N", 0.5, 0.3333, 0.2377], ["N", 0.6667, 0.6667, 0.2377], ["N", 0.8333, 1.0, 0.2377], ["N", 0.6667, 0.1667, 0.2377], ["N", 0.8333, 0.5, 0.2377], ["N", 0.0, 0.8333, 0.2377], ["N", 1.0, 0.3333, 0.2377], ["H", 0.3333, 1.0, 0.2597], ["H", 0.1667, 0.1667, 0.2597], ["H", 0.3333, 0.5, 0.2597], ["H", 0.5, 0.8333, 0.2597], ["H", 0.6667, 0.6667, 0.2597], ["H", 0.6667, 0.1667, 0.2597], ["H", 0.8333, 0.5, 0.2597], ["H", 0.0, 0.8333, 0.2597], ["H", 1.0, 0.3333, 0.2597], ["Al", 0.4922, 0.8576, 0.6591], ["O", 0.0614, 0.289, 0.7532], ["N", 0.3533, 0.8338, 0.7511], ["Al", 0.7959, 0.6544, 0.8811], ["O", 0.2977, 0.3273, 0.7267], ["O", 0.8452, 0.6909, 0.7319], ["N", 0.3218, 0.0286, 0.7027], ["Al", 0.6989, 0.7093, 0.7189], ["O", 0.1992, 0.8256, 0.6443], ["N", 0.7695, 0.3112, 0.8582], ["Al", 0.4229, 0.695, 0.8167], ["O", 0.7677, 0.6502, 0.7834], ["O", 0.1872, 0.821, 0.9622], ["O", 0.6574, 0.0049, 0.7514], ["Al", 0.8486, 0.6803, 0.8173], ["Al", 0.02, 0.3495, 0.6584], ["Al", 0.7386, 0.2647, 0.6777], ["N", 0.9382, 0.8405, 0.8805], ["Al", 0.0842, 0.0259, 0.7927], ["Al", 0.7432, 0.9958, 0.7843], ["Al", 0.5128, 0.8336, 0.7591], ["O", 0.0737, 0.5116, 0.863], ["N", 0.1618, 0.3363, 0.956], ["B", 0.4119, 0.5739, 0.6592], ["Al", 0.1571, 0.1666, 0.9418], ["Al", 0.4037, 0.1802, 0.8139], ["N", 0.4812, 0.5064, 0.6463], ["Al", 0.0532, 0.5171, 0.7086], ["Al", 0.3219, 0.8606, 0.7144], ["Al", 0.3551, 0.965, 0.847], ["N", 0.0599, 0.9592, 0.7531], ["Al", 0.1967, 0.6709, 0.6589], ["O", 0.2282, 0.9688, 0.9105], ["O", 0.9966, 0.0982, 0.9185], ["N", 0.8757, 0.3631, 0.9186], ["N", 0.2142, 0.6791, 0.6984], ["N", 0.3485, 0.2757, 0.9128], ["O", 0.6856, 0.8756, 0.9574], ["Al", 0.7362, 0.4181, 0.8318], ["Al", 0.393, 0.6789, 0.7123], ["O", 0.6132, 0.1119, 0.9052], ["O", 0.8748, 0.6761, 0.6444], ["Al", 0.9574, 0.0202, 0.883], ["O", 0.7934, 0.1127, 0.6974], ["N", 0.6815, 0.3727, 0.6507], ["O", 0.4666, 0.5681, 0.8029], ["N", 0.3723, 0.3995, 0.8529], ["Al", 0.1821, 0.6608, 0.8442], ["N", 0.5734, 0.3545, 0.809], ["B", 0.4288, 0.3516, 0.7272], ["Al", 0.451, 0.2925, 0.9454], ["O", 0.8369, 0.9291, 0.7343], ["N", 0.2938, 0.14, 0.6462], ["Al", 0.569, 0.0173, 0.8132], ["B", 0.7137, 0.8477, 0.6627], ["N", 0.4863, 0.4747, 0.9583], ["Al", 0.8676, 0.52, 0.6582], ["O", 0.4634, 0.2953, 0.7013], ["O", 0.8888, 0.5341, 0.812], ["B", 0.9417, 0.9858, 0.7546], ["N", 0.5359, 0.6962, 0.7392], ["O", 0.0287, 0.2398, 0.8298], ["N", 0.7153, 0.5754, 0.8456], ["Al", 0.5121, 0.8406, 0.9453], ["N", 0.7845, 0.8326, 0.6843], ["N", 0.5909, 0.1702, 0.7024], ["N", 0.9281, 0.0477, 0.7806], ["N", 0.8114, 0.6139, 0.9565], ["O", 0.3544, 0.5373, 0.9079], ["Al", 0.1356, 0.9952, 0.7141], ["N", 0.2394, 0.174, 0.8067], ["Al", 0.853, 0.1846, 0.8441], ["Al", 0.7815, 0.5136, 0.7207], ["Al", 0.0907, 0.7902, 0.8934], ["O", 0.4667, 0.9709, 0.9575], ["O", 0.0674, 0.714, 0.7737], ["Al", 0.9641, 0.5204, 0.7772], ["O", 0.5435, 0.9991, 0.8543], ["O", 0.6244, 0.5659, 0.9027], ["O", 0.8426, 0.2338, 0.6476], ["Al", 0.3541, 0.6848, 0.8929], ["Al", 0.9755, 0.2353, 0.7918], ["N", 0.3018, 0.1347, 0.9614], ["Al", 0.1987, 0.2478, 0.8386], ["Al", 0.0628, 0.912, 0.8484], ["N", 0.832, 0.1734, 0.9584], ["N", 0.6528, 0.8777, 0.6422], ["O", 0.0538, 0.5031, 0.7453], ["O", 0.5203, 0.8309, 0.9068], ["Al", 0.9013, 0.537, 0.9352], ["O", 0.0041, 0.0268, 0.9654], ["O", 0.3986, 0.562, 0.6882], ["N", 0.7645, 0.14, 0.808], ["O", 0.2276, 0.7152, 0.9109], ["Al", 0.3342, 0.4957, 0.9455], ["Al", 0.4218, 0.4374, 0.8897], ["Al", 0.7172, 0.2197, 0.9343], ["O", 0.3652, 0.6961, 0.8552], ["N", 0.9267, 0.61, 0.8983], ["Al", 0.523, 0.479, 0.8288], ["Al", 0.6371, 0.9782, 0.8846], ["Al", 0.6297, 0.0364, 0.715], ["O", 0.9939, 0.9816, 0.6432], ["N", 0.5628, 0.8555, 0.7988], ["Al", 0.9429, 0.7645, 0.7643], ["N", 0.3601, 0.6698, 0.6453], ["B", 0.1224, 0.44, 0.7616], ["Al", 0.4363, 0.5335, 0.7628], ["Al", 0.9183, 0.4469, 0.8822], ["O", 0.7951, 0.451, 0.7566], ["O", 0.0456, 0.4216, 0.79], ["N", 0.1793, 0.8243, 0.8569], ["N", 0.4206, 0.1464, 0.86], ["Al", 0.593, 0.1807, 0.871], ["Al", 0.5601, 0.4283, 0.6705], ["Al", 0.9382, 0.8289, 0.6656], ["N", 0.5198, 0.429, 0.7498], ["N", 0.1314, 0.0954, 0.8647], ["N", 0.812, 0.0481, 0.8724], ["O", 0.6677, 0.5497, 0.6975], ["Al", 0.3034, 0.9815, 0.9451], ["N", 0.8718, 0.4576, 0.695], ["N", 0.9909, 0.8583, 0.8127], ["O", 0.1225, 0.2841, 0.6425], ["N", 0.3601, 0.6709, 0.9593], ["O", 0.079, 0.3773, 0.6948], ["N", 0.3898, 0.9987, 0.8076], ["N", 0.4897, 0.8694, 0.6982], ["O", 0.4668, 0.9926, 0.6444], ["Al", 0.2576, 0.8175, 0.7834], ["N", 0.0723, 0.1152, 0.6975], ["Al", 0.2866, 0.1313, 0.8859], ["Al", 0.1298, 0.2812, 0.7186], ["Al", 0.8657, 0.0307, 0.9471], ["Al", 0.199, 0.6762, 0.9479], ["Al", 0.6542, 0.5814, 0.9398], ["Al", 0.8788, 0.0187, 0.7011], ["Al", 0.9941, 0.3457, 0.9452], ["Al", 0.3144, 0.9994, 0.6601], ["O", 0.6143, 0.2851, 0.9551], ["B", 0.4608, 0.1611, 0.7032], ["O", 0.2593, 0.6941, 0.809], ["N", 0.0359, 0.5241, 0.9598], ["O", 0.2697, 0.5163, 0.7599], ["N", 0.0321, 0.5172, 0.645], ["Al", 0.1388, 0.1429, 0.6588], ["O", 0.0554, 0.8517, 0.6913], ["Al", 0.6567, 0.4586, 0.775]]}, "definitions": "The barrier for holes is the channel's valence edge less the insulator's, and that for electrons is the insulator's conduction edge less the channel's. By our own rule, the glass's valence edge passes over one filled level for every 20 anions, which in oxides usually puts it 0.2 to 0.7 eV under the highest, and with nitrogen can put it further. Its conduction edge passes over up to as many empty levels that are spread over fewer than ten atoms.", "run_times": ["r²SCAN and HSE06 on the channel's crystal (4 atoms): 11 s on 16 vCPUs (Intel Xeon).", "melt, quench and vibrations of the glass with PET-MAD, 6 runs (132 atoms): 3,416 to 4,299 s each on 4 vCPUs (AMD EPYC).", "r²SCAN relaxation of the glass in the DFT code, 6 runs (132 atoms): 157 to 301 s each on 16 vCPUs (AMD EPYC, Intel Xeon).", "levels of the glass in the DFT code, once with HSE06 and twice with dielectric-dependent PBE0, 6 runs (132 atoms): 135 to 300 s each on 16 vCPUs (AMD EPYC, Intel Xeon).", "melt and quench of the insulator on the channel with PET-MAD, 10 runs (316 atoms): 812 to 3,487 s each on 16 vCPUs (AMD EPYC, Intel Xeon).", "r²SCAN relaxation of the stack in the DFT code, 10 runs (406 atoms): 387 to 1,440 s each on 16 vCPUs (AMD EPYC, Intel Xeon)."]}